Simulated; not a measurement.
{"formula": "Rb2IF5", "space_group": "P-1", "property": "refractive index and optical absorption", "method": {"name": "r²SCAN by independent particles, moved to HSE06's gap, without excitons, local fields, phonons or spin–orbit coupling", "program": "dft", "known_error": "In our tests on 54 crystals with direct gaps over 1.2 eV, it missed the refractive index measured below the gap by 3% on average, while Abbe numbers were about a quarter too high, and absorption near the edge was often only half the measured."}, "notes": ["Local fields, which are strong in a molecule or a molecular ion, would lower the index most along its bonds, and can halve the birefringence. If p, d or f levels of I form a band edge, spin–orbit coupling mixes them, which can brighten a weak or forbidden transition, though not one that parity forbids, and can shrink the spread between polarisations.", "The onsets rest on HSE06's gap, which is too narrow in such halides, and leave out excitons, which lower a real edge and so take back part of that error. In our tests on five, that gap lay from 1.5 eV under the measured edge of absorption to 0.3 above it.", "Coordinates of k are in the reciprocal axes of the conventional cell.", "The remaining notes are on the crystal's structure and ground state.", "The gap of a halide in r²SCAN is typically 25 to 35% too narrow, by our tests."], "structure": {"cell": {"a": 4.013, "b": 6.881, "c": 6.907, "alpha": 108.09, "beta": 92.04, "gamma": 101.15}, "sites": [["Rb", "2i", 0.4485, 0.3243, 0.6463], ["I", "1a", 0, 0, 0], ["F", "1g", 0, 0.5, 0.5], ["F", "2i", 0.1836, 0.9789, 0.2717], ["F", "2i", 0.3168, 0.2821, 0.0446]], "relaxed_in": "r²SCAN", "starting_structure": "a calculated one from the Alexandria database"}, "values": {"refractive_index_at_long_wavelengths": 1.54, "electronic_permittivity": 2.36, "refractive_index_at_589_nm": 1.56, "refractive_index_at_589_nm_by_polarisation": {"at 39° from a": 1.42, "at 51° from a": 1.61, "at 35° from b": 1.62}, "birefringence_at_long_wavelengths": 0.184, "birefringence_at_589_nm": 0.196, "abbe_number": 38, "onset_of_direct_absorption_at_1_per_μm_eV": 4.86, "onset_above_band_gap_eV": 0.15, "onset_of_direct_absorption_at_10_per_μm_eV": 6.51, "direct_absorption_at_589_nm_per_μm": 0, "efficiency_of_an_ideal_solar_cell_0.5_μm_thick_by_direct_absorption_percent": 0.0}, "ground_state": {"method": "r²SCAN", "program": "dft", "energy_above_hull_meV_per_atom": 67, "magnetic_order": "none"}, "notes_on_the_results": {"notes": ["Every transition is moved up by 1.06 eV, which makes the least direct gap 4.77 eV, as in HSE06. The band gap in HSE06 is 4.71 eV, and without phonons nothing is absorbed between the two.", "The transition across r²SCAN's least direct gap, at the zone-boundary point k = (0, 0.5, −0.5), is forbidden or nearly so: its Kane energy 2|p|²/m is under 0.01 eV. The first transition at that point whose mean Kane energy is 1 eV or more lies 1.85 eV higher.", "Some polarisation reaches 1 per μm at 4.84 eV, and at 5.08 eV all of them do, a spread of 0.24 eV. The first polarisation lies at 6° from a and the last at 35° from b, 88° apart.", "Up to 12 eV, the mean ε₂, smoothed by 0.1 eV, has 6 peaks, of which the lowest in energy and the most prominent are 0.46 at 5.0 eV, 3.6 at 6.7 eV, 3.3 at 7.3 eV and 3.4 at 9.0 eV."]}, "run_times": {"this_property": ["HSE06 single point with band energies (8 atoms, 40 k-points, bands at 6 k-points): 18 s on 16 vCPUs (Intel Xeon).", "r²SCAN single point with independent-particle optics (8 atoms, 96 k-points, 69 bands, k·p interpolation between the k-points): 47 s on 4 vCPUs (Intel Xeon).", "r²SCAN single point with independent-particle optics (8 atoms, 96 k-points, 1 k-point for the optics, 18 empty bands): 20 s on 4 vCPUs (Intel Xeon).", "Together these used 9.3 vCPU-minutes."]}}